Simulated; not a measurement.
{"formula": "BaGeO2S", "space_group": "Cmcm", "property": "effective masses", "method": {"name": "r²SCAN without spin–orbit coupling or phonons, as the bare bands' conductivity masses, averaged over each edge's carriers at 300 K", "program": "The DFT code and BoltzTraP2 26.3.1", "known_error": "In our tests against HSE06 with spin–orbit coupling, r²SCAN's mean masses were 8% off for the electrons of 12 semiconductors and 13% off for the holes of nine, which were mostly too light."}, "notes": ["A carrier's mass is the harmonic mean over directions.", "The distance to the next band is the least at one k-point, among the states within 0.1 eV of the edge.", "The remaining notes are on the crystal's structure and ground state.", "The gap in r²SCAN is typically 20 to 30% too narrow, by our tests."], "structure": {"cell": {"a": 6.203, "b": 12.258, "c": 5.311}, "sites": [["Ba", "4c", 0, 0.1393, 0.25], ["Ge", "4c", 0, 0.5364, 0.25], ["O", "8e", 0.3003, 0, 0], ["S", "4c", 0, 0.7179, 0.25]], "relaxed_in": "r²SCAN", "starting_structure": "a calculated one from the Alexandria database"}, "values": {"electron_mass_mₑ": 0.48, "electron_masses_by_direction_mₑ": {"along c": 0.32, "along b": 0.48, "along a": 1.0}, "electron_density_of_states_mass_mₑ": 0.52, "effective_density_of_conduction_states_at_300_K_per_cm3": 9.3e+18, "conduction_bottom_at": "Γ", "distance_to_the_next_conduction_band_eV": 1.01, "hole_mass_mₑ": 1.6, "hole_masses_by_direction_mₑ": {"along b": 1.4, "along c": 1.6, "along a": 1.7}, "hole_density_of_states_mass_mₑ": 1.6, "effective_density_of_valence_states_at_300_K_per_cm3": 5e+19, "valence_top_at": "Γ", "distance_to_the_next_valence_band_eV": 0.0}, "ground_state": {"method": "r²SCAN", "program": "dft", "energy_above_hull_meV_per_atom": 74, "magnetic_order": "none"}, "run_times": {"this_property": ["r²SCAN single point with band energies, 2 runs (10 atoms, 48 k-points): 13 s (bands at 101 k-points) and 14 s (bands at 58 k-points) on 4 vCPUs (AMD EPYC).", "r²SCAN single point with band energies, 4 runs (10 atoms, 48 k-points): from 8 s (bands at 207 k-points) to 13 s (bands at 320 k-points) on 16 vCPUs (AMD EPYC), summing to 42 s.", "BoltzTraP2, band interpolation and Boltzmann transport (10 atoms, 3 bands, 587 irreducible k-points): 19 s on 4 vCPUs (Intel Xeon).", "Together these used 14 vCPU-minutes."]}}